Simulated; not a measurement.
{"formula": "Li2Pd3B", "space_group": "P4_332", "property": "sound speeds, the Debye temperature, and rough estimates of the thermal conductivity", "method": {"name": "Christoffel's equation for sound, starting from the crystal as relaxed in MS2", "program": "VASP 6.6.1", "in_general": "The elastic constants, from strained cells in the ground state's own method, give the speeds and the Debye temperature. Cahill's model gives the conductivity of a glass, and Slack's formula a rough one for the crystal, with no scattering calculated and the anharmonicity guessed from Poisson's ratio. In our test on 51 measured crystals, with r²SCAN's elastic constants, Slack's was typically off by a factor of 2.6, either way. The ground state's own program gives the stresses. Our own scripts fit the elastic constants to them, and apply the published formulas."}, "structure": {"cell": {"a": 6.741}, "sites": [["Li", "8c", 0.4438, 0.4438, 0.4438], ["Pd", "12d", 0.125, 0.696, 0.554], ["B", "4a", 0.125, 0.125, 0.125]], "relaxed_in": "MS2", "starting_structure": "a measured one from the Crystallography Open Database"}, "values": {"longitudinal_sound_speed_of_a_polycrystal_in_km/s": null, "shear_sound_speed_of_a_polycrystal_in_km/s": null, "Debye_mean_of_the_sound_speeds_in_km/s": null, "highest_sound_speed_in_any_direction_in_km/s": null, "lowest_sound_speed_in_any_direction_in_km/s": null, "acoustic_impedance_of_a_polycrystal_in_MRayl": null, "Debye_temperature_from_the_elastic_constants_in_K": null, "least_lattice_thermal_conductivity_at_300_K_by_Cahill's_model_in_W/(m_K)": null, "lattice_thermal_conductivity_at_300_K_by_Slack's_formula_in_W/(m_K)": null}, "notes_on_the_results": {"notes": ["Sound, from the elastic constants by VASP's MS2: not settled. Two cells with opposite strains lie on average 1.03 meV per atom lower than they would if their stress were linear in the strain, so the stresses give no reliable elastic constants. That happens where a strain of that size tips the atoms towards another arrangement."]}, "run_times": {"this_calculation": ["The learned potential PET-OMat, finite-difference Hessian to precondition DFT's relaxation, 3 runs (24 atoms): 9 to 15 s each on 4 vCPUs (AMD EPYC), summing to 39 s.", "VASP, MS2 relaxation in a fixed cell for the elastic constants, 2 runs (24 atoms, 9×9×9 k-mesh): 4.0 h (19 steps) and 4.6 h (13 steps) on 32 vCPUs (AMD EPYC).", "VASP, MS2 relaxation in a fixed cell for the elastic constants (24 atoms, 9×9×9 k-mesh, 6 steps): 24 min on 16 vCPUs (AMD EPYC).", "VASP, MS2 single point for the elastic constants (24 atoms, 9×9×9 k-mesh): 5.1 min on 16 vCPUs (AMD EPYC).", "Together these used 285 vCPU-hours."]}}